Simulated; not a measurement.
{"formula": "Pr3Si2O8Cl", "space_group": "C2/c", "property": "phonon spectrum", "method": {"name": "harmonic phonons by finite displacements in r²SCAN", "program": "Our DFT code for the forces and phonopy 4.13 for the interpolation, with our own scripts for the force constants and sums", "known_error": "In our tests of r²SCAN on insulators without moments, the highest optical frequency at Γ, without any longitudinal shift, was typically 1.3% from the measured one (91 crystals) and the entropy at 298 K 1.2% (62), with nine in ten within about 6 and 4%, but one soft polar mode was 30% too low."}, "notes": ["The force constants are from frozen waves at 6 distinct wavevectors, on a superlattice that is at least 12 Å across.", "The LO–TO splitting is from Born charges and ε∞ found by perturbation theory in our DFT code with r²SCAN.", "The optical frequencies at Γ are without the shift of the longitudinal modes.", "The sums over the modes are given whether or not the crystal survives to each temperature, and leave out anharmonicity and thermal expansion.", "The sums also lack the part of the 4f electrons that are held in the core.", "An instability between the calculated wavevectors could be missed, as could a weak one to a uniform strain.", "The Debye temperature is that of a Debye spectrum with the same mean frequency, and can lie far from the usual one, which rests on the sound waves.", "The dispersion's lines are in the reciprocal axes of the conventional cell, and run from Γ up to the wave that doubles the primitive cell. A point with * is interpolated, which is least sure for the lowest branches, and can make a real mode imaginary. At ζ = 0 the longitudinal modes have their shift for that direction.", "Wavevectors q are in the reciprocal axes of the conventional cell.", "Our tests of these vibrations against measurement had no crystal with a partly filled 4f shell in the core.", "The remaining notes are on the crystal's structure and ground state.", "Pr is calculated as trivalent, with its 4f electrons held in the core, so their moment and levels are left out. Its PAW file is pslibrary's, regenerated with an added f projector that was set by agreement with VASP.", "Pr's filled 4f level can really lie above the anions' bands, and narrow the gap greatly.", "The gap in r²SCAN is usually too narrow, unless a real 4f level lies inside it."], "values": {"has_imaginary_modes": false, "highest_frequency_cm-1": 1035, "optical_frequencies_at_gamma_cm-1": [55, 57, 82, 85, 99, 100, 104, 110, 115, 120, 128, 135, 138, 138, 143, 152, 162, 170, 172, 185, 188, 198, 198, 199, 211, 212, 217, 221, 223, 231, 235, 236, 241, 241, 246, 253, 257, 270, 275, 289, 292, 311, 319, 321, 321, 376, 379, 397, 415, 427, 430, 431, 461, 477, 492, 497, 502, 516, 525, 526, 540, 542, 556, 571, 583, 835, 837, 837, 840, 869, 880, 887, 889, 910, 910, 914, 930, 965, 972, 981, 1026], "highest_longitudinal_frequency_at_gamma_cm-1": 1035, "frequencies_at_zone_boundary_cm-1": {"q = (1, 0, 0)": [47, 52, 60, 63, 75, 78, 82, 83, 92, 110, 115, 119, 121, 122, 125, 132, 134, 149, 149, 162, 171, 181, 182, 182, 193, 197, 205, 217, 220, 228, 233, 235, 239, 243, 243, 245, 247, 254, 264, 265, 278, 283, 291, 293, 295, 304, 317, 332, 362, 385, 387, 417, 425, 447, 451, 456, 481, 495, 512, 515, 517, 525, 539, 540, 547, 548, 558, 590, 833, 834, 838, 841, 877, 879, 888, 906, 908, 919, 928, 939, 966, 971, 991, 1008], "q = (1, 0, 1/2)": [47, 47, 71, 71, 75, 75, 77, 77, 94, 94, 109, 109, 128, 128, 136, 136, 147, 147, 149, 149, 172, 172, 187, 187, 205, 205, 212, 212, 217, 217, 231, 231, 238, 238, 243, 243, 252, 252, 261, 261, 268, 268, 298, 298, 309, 309, 315, 315, 372, 372, 414, 414, 437, 437, 445, 445, 487, 487, 506, 506, 529, 529, 531, 531, 563, 563, 575, 575, 833, 833, 840, 840, 880, 880, 898, 898, 912, 912, 918, 918, 986, 986, 998, 998], "q = (1/2, 1/2, 1/2)": [51, 55, 63, 74, 85, 87, 92, 96, 98, 105, 105, 114, 120, 121, 132, 141, 149, 165, 167, 171, 174, 182, 189, 189, 191, 194, 198, 206, 209, 218, 232, 233, 236, 237, 245, 248, 253, 254, 258, 264, 273, 276, 286, 291, 299, 299, 317, 330, 371, 390, 392, 404, 415, 431, 448, 456, 479, 487, 493, 508, 519, 527, 537, 540, 565, 566, 572, 576, 832, 837, 838, 841, 874, 879, 887, 889, 922, 924, 927, 928, 976, 980, 1002, 1006], "q = (0, 0, 1/2)": [51, 51, 59, 59, 64, 64, 97, 97, 104, 104, 118, 118, 122, 122, 135, 135, 144, 144, 147, 147, 161, 161, 182, 182, 205, 205, 210, 210, 213, 213, 223, 223, 225, 225, 242, 242, 250, 250, 263, 263, 277, 277, 289, 289, 317, 317, 340, 340, 383, 383, 404, 404, 428, 428, 452, 452, 477, 477, 494, 494, 524, 524, 546, 546, 563, 563, 581, 581, 835, 835, 840, 840, 875, 875, 890, 890, 914, 914, 918, 918, 973, 973, 1031, 1031], "q = (1/2, 1/2, 0)": [51, 52, 63, 70, 74, 84, 93, 99, 100, 103, 105, 114, 120, 127, 135, 137, 155, 156, 160, 171, 173, 181, 185, 188, 192, 193, 195, 206, 217, 227, 228, 229, 230, 236, 240, 248, 254, 262, 264, 272, 272, 275, 288, 290, 301, 315, 319, 322, 362, 379, 398, 412, 415, 418, 453, 472, 479, 494, 495, 514, 520, 526, 534, 544, 545, 546, 575, 582, 832, 837, 839, 841, 874, 878, 884, 892, 904, 907, 949, 964, 974, 976, 992, 997]}, "dispersion_cm-1": {"(ζ, 0, 0)": {"ζ = 0": [0, 0, 0, 55, 57, 82, 85, 99, 100, 107, 110, 115, 120, 128, 137, 138, 138, 143, 152, 162, 171, 185, 188, 188, 198, 198, 203, 213, 217, 221, 223, 231, 234, 236, 241, 241, 246, 253, 253, 270, 275, 289, 292, 306, 311, 319, 321, 321, 376, 379, 397, 415, 427, 430, 433, 461, 487, 492, 502, 516, 525, 526, 531, 542, 542, 556, 571, 583, 835, 837, 838, 840, 869, 887, 889, 904, 910, 914, 930, 938, 965, 973, 981, 1026], "ζ = 1/2*": [36, 36, 54, 54, 61, 80, 81, 93, 101, 102, 106, 116, 120, 129, 132, 133, 139, 146, 160, 161, 167, 180, 184, 191, 193, 200, 204, 208, 221, 226, 227, 232, 235, 240, 242, 246, 250, 250, 255, 269, 279, 283, 294, 298, 305, 306, 322, 329, 366, 385, 390, 416, 426, 438, 441, 461, 489, 490, 501, 520, 520, 526, 536, 541, 543, 553, 564, 587, 834, 835, 839, 840, 872, 884, 889, 905, 909, 916, 929, 938, 966, 972, 984, 1018], "ζ = 1": [47, 52, 60, 63, 75, 78, 82, 83, 92, 110, 115, 119, 121, 122, 125, 132, 134, 149, 149, 162, 171, 181, 182, 182, 193, 197, 205, 217, 220, 228, 233, 235, 239, 243, 243, 245, 247, 254, 264, 265, 278, 283, 291, 293, 295, 304, 317, 332, 362, 385, 387, 417, 425, 447, 451, 456, 481, 495, 512, 515, 517, 525, 539, 540, 547, 548, 558, 590, 833, 834, 838, 841, 877, 879, 888, 906, 908, 919, 928, 939, 966, 971, 991, 1008]}, "(0, ζ, 0)": {"ζ = 0": [0, 0, 0, 55, 57, 82, 85, 99, 100, 104, 110, 117, 120, 128, 135, 138, 138, 143, 161, 162, 170, 172, 185, 188, 198, 199, 202, 211, 213, 220, 223, 231, 233, 235, 236, 241, 246, 253, 257, 270, 275, 289, 289, 311, 313, 319, 321, 325, 376, 380, 397, 415, 427, 430, 431, 477, 482, 497, 500, 510, 516, 525, 526, 540, 542, 556, 572, 583, 835, 837, 837, 842, 869, 880, 887, 889, 910, 910, 930, 965, 972, 972, 981, 1031], "ζ = 1/2*": [48, 56, 65, 69, 73, 76, 91, 97, 100, 108, 113, 117, 120, 124, 132, 135, 152, 161, 164, 167, 179, 181, 182, 187, 190, 197, 197, 202, 216, 220, 227, 229, 230, 243, 243, 247, 252, 259, 266, 269, 273, 282, 285, 290, 297, 314, 321, 322, 366, 376, 397, 410, 415, 422, 451, 475, 477, 492, 501, 507, 520, 530, 533, 544, 545, 546, 574, 583, 834, 834, 840, 841, 876, 878, 884, 891, 904, 907, 949, 965, 974, 977, 989, 999], "ζ = 1": [47, 52, 60, 63, 75, 78, 82, 83, 92, 110, 115, 119, 121, 122, 125, 132, 134, 149, 149, 162, 171, 181, 182, 182, 193, 197, 205, 217, 220, 228, 233, 235, 239, 243, 243, 245, 247, 254, 264, 265, 278, 283, 291, 293, 295, 304, 317, 332, 362, 385, 387, 417, 425, 447, 451, 456, 481, 495, 512, 515, 517, 525, 539, 540, 547, 548, 558, 590, 833, 834, 838, 841, 877, 879, 888, 906, 908, 919, 928, 939, 966, 971, 991, 1008]}, "(0, 0, ζ)": {"ζ = 0": [0, 0, 0, 57, 58, 82, 85, 99, 100, 104, 110, 115, 120, 128, 138, 138, 138, 143, 152, 162, 172, 176, 185, 188, 198, 198, 208, 212, 213, 217, 221, 223, 231, 236, 238, 241, 241, 253, 254, 270, 275, 289, 292, 297, 311, 321, 321, 352, 376, 379, 397, 418, 427, 430, 431, 461, 477, 492, 498, 502, 516, 525, 526, 542, 556, 571, 583, 588, 835, 837, 838, 840, 869, 880, 887, 889, 910, 914, 920, 930, 965, 981, 1026, 1035], "ζ = 1/4*": [30, 30, 50, 56, 67, 77, 81, 99, 100, 104, 106, 119, 120, 131, 136, 136, 140, 143, 154, 160, 167, 168, 177, 189, 195, 204, 206, 211, 213, 219, 222, 225, 228, 231, 238, 241, 246, 254, 256, 270, 271, 284, 291, 294, 315, 319, 327, 350, 377, 387, 390, 421, 428, 429, 431, 461, 477, 488, 492, 497, 519, 526, 534, 548, 554, 571, 580, 586, 835, 836, 839, 840, 871, 879, 888, 890, 912, 913, 918, 926, 968, 979, 1028, 1034], "ζ = 1/2": [51, 51, 59, 59, 64, 64, 97, 97, 104, 104, 118, 118, 122, 122, 135, 135, 144, 144, 147, 147, 161, 161, 182, 182, 205, 205, 210, 210, 213, 213, 223, 223, 225, 225, 242, 242, 250, 250, 263, 263, 277, 277, 289, 289, 317, 317, 340, 340, 383, 383, 404, 404, 428, 428, 452, 452, 477, 477, 494, 494, 524, 524, 546, 546, 563, 563, 581, 581, 835, 835, 840, 840, 875, 875, 890, 890, 914, 914, 918, 918, 973, 973, 1031, 1031]}}, "density_of_states": {"bin_width_cm-1": 100, "percent_of_modes": [10, 20, 22, 8, 10, 11, 0, 0, 9, 8, 2]}, "mean_frequency_cm-1": 395, "mean_frequency_by_element_cm-1": {"Pr": 136, "Si": 599, "O": 470, "Cl": 159}, "debye_temperature_of_the_mean_frequency_K": 757, "widest_gap_cm-1": 242, "branch_groups": [{"branches": 48, "range_cm-1": [0, 352], "kinetic_energy_percent": {"O": 42, "Pr": 37, "Cl": 12}}, {"branches": 20, "range_cm-1": [362, 590], "kinetic_energy_percent": {"O": 86, "Si": 13}}, {"branches": 4, "range_cm-1": [832, 842], "kinetic_energy_percent": {"O": 94}}, {"branches": 12, "range_cm-1": [869, 1035], "kinetic_energy_percent": {"O": 57, "Si": 43}}], "zero_point_energy_meV_per_atom": 73.4, "vibrational_free_energy_meV_per_atom": {"50 K": 73, "100 K": 71, "200 K": 61, "298 K": 43, "600 K": -45, "1000 K": -216}, "vibrational_entropy_J_per_K_mol_atoms": {"50 K": 1.7, "100 K": 5.8, "200 K": 13.9, "298 K": 20.5, "600 K": 34.9, "1000 K": 46.8}, "isochoric_heat_capacity_J_per_K_mol_atoms": {"50 K": 3.5, "100 K": 8.6, "200 K": 14.8, "298 K": 18.2, "600 K": 22.5, "1000 K": 24.0}, "isochoric_specific_heat_at_298_K_J_per_g_K": 0.397, "mean_on_site_force_constant_N_per_m": {"Pr": 194, "Si": 761, "O": 272, "Cl": 69}, "rms_displacement_along_one_axis_at_298_K_Å": {"Pr": 0.072, "Si": 0.067, "O": 0.086, "Cl": 0.167}, "rms_displacement_along_one_axis_at_0_K_Å": {"Pr": 0.033, "Si": 0.04, "O": 0.057, "Cl": 0.068}, "rms_displacement_by_axis_at_298_K_Å": {"Pr": {"a": 0.074, "b": 0.073, "c": 0.068}, "Si": {"a": 0.072, "b": 0.065, "c": 0.062}, "O": {"a": 0.092, "b": 0.084, "c": 0.082}, "Cl": {"a": 0.099, "b": 0.102, "c": 0.241}}}, "structure": {"cell": {"a": 14.268, "b": 6.477, "c": 8.834, "beta": 98.27}, "sites": [["Pr", "4e", 0, 0.071, 0.25], ["Pr", "8f", 0.1862, 0.3943, 0.672], ["Si", "8f", 0.1584, 0.0538, 0.0264], ["O", "8f", 0.0778, 0.1242, 0.5342], ["O", "8f", 0.1459, 0.2358, 0.1469], ["O", "8f", 0.1541, 0.1136, 0.8476], ["O", "8f", 0.239, 0.4416, 0.4192], ["Cl", "4e", 0, 0.5228, 0.25]], "relaxed_in": "r²SCAN", "starting_structure": "a calculated one from the Materials Project"}, "ground_state": {"method": "r²SCAN", "program": "our DFT code", "energy_above_hull_meV_per_atom": 0, "magnetic_order_without_4f_moments": "none"}, "notes_on_the_results": {"notes": ["The zone's boundary is listed only where a wave doubles the cell. The softest mode there has 76% of its kinetic energy on Cl and 12% on Pr. Cl moves furthest."]}, "run_times": {"this_property": ["Our DFT code, r²SCAN single point, 196 runs: from 9 s (28 atoms, 48 k-points) to 40 s (56 atoms, 24 k-points) on 16 vCPUs (AMD EPYC), summing to 91 min.", "Our DFT code, r²SCAN DFPT permittivity and Born charges with their ground state (28 atoms, 30 k-points): 2.6 min on 16 vCPUs (AMD EPYC).", "phonopy, phonon spectrum and thermal properties from given force constants (28 atoms): 14 s on 4 vCPUs (AMD EPYC).", "phonopy, phonon density of states from given force constants (28 atoms): 6 s on 4 vCPUs (AMD EPYC).", "phonopy, phonon dispersion from given force constants (28 atoms): 2 s on 4 vCPUs (AMD EPYC).", "Together these used 25 vCPU-hours."]}}